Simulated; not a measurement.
{"property": "binding of a point defect to a dislocation", "host": "ZnSe", "host_structure": "zinc-blende", "dislocation": "30° Shockley partial", "burgers_vector": "1/6⟨112⟩, 2.31 Å long", "line": "⟨110⟩", "glide_plane": "{111}", "core": "Se core", "form": "a bonding that the learned potential proposed", "defect": "Zn vacancy", "series": ["Substitutes for Zn, and its vacancy, at the 30° Shockley partial (Se core) in ZnSe, by defect", "Zn vacancy at the dislocations of ZnSe, by dislocation"], "definition": "The defect's energy in the perfect crystal less that at its best place found at the core, each over the same cell without it, so that a positive value means attraction. The defect is defined by the atoms added and removed, and may take any shape. The main value has the Fermi level at the middle of each method's own gap, and on each side the charge that HSE06 makes stable there, among those found. The cores' own bands keep their filling.", "cell": "A periodic cell of 576 atoms, 16.0 Å long along the line, has two straight dislocations of opposite sign, joined by a ribbon of intrinsic stacking fault. Each lies 19 Å from the nearest other, and the cell was strained to cancel its mean stress, except along the line. The two cores are chemically unlike, and can carry opposite charges, which shifts each one's electrostatic potential. One dislocation takes the defect.", "method": "Plane-wave PAW DFT in our DFT code, at 0 K, with no vibrations or spin–orbit coupling. Every run has a cutoff of 330 eV (the middle of its fade, and below the program's default for many elements), with our DFT code's larger frozen core for Se, and Gaussian smearing of 0.01 eV. r²SCAN relaxed the structures, at its own lattice. The values in HSE06 and a dielectric-dependent r²SCAN hybrid (15.6% exact exchange, which is 1/ε∞ in r²SCAN) are single points on those. Each supercell's energy follows our DFT code's search for lower electronic states, magnetic ones included. The reference is a perfect supercell of 576 atoms with the same length along the line. Forces are under 0.02 eV/Å, at the k-point (¼, ¼, ¼). Charged cells have Kumagai and Oba's correction, with r²SCAN's static permittivity (a mean of 9.5), and the two cells are aligned by the potential at the atoms farthest from the cores. A charge counts only where our own test finds its carriers bound to the defect, and not spread through the cell or along a core. A carrier that only a hybrid's own relaxation would trap is missed.", "search": "At the core the learned potential PET-MAD made 62 relaxations, from unlike sites and from random leaps. At each charge of the main search another learned potential relaxed 42 starts. In 160 more in all, a neighbour had filled the vacancy. DFT relaxed 49 structures: the lowest of those and some sites picked for their strain or bonding, and at other charges its own lowest and some with a bond opened, and some for their likeness to the crystal's best. The perfect crystal was searched likewise, with 13 in DFT. At the charge 0 in the perfect crystal, r²SCAN's lowest state is a triplet, but the energy in HSE06 is that of another structure (4 Se at 1.93–2.36 Å from the defect's middle), which in r²SCAN has no net spin and lies 0.23 eV higher.", "known_errors": "This kind of calculation missed its small check against measurements. In Si, r²SCAN binds neutral O 44% and neutral B 90% more strongly than measured, and neutral Au 53% more weakly, though measurements average over sites. A weaker check of sites, mostly against images of nitride alloys, passed with 9 of 10: in eight cases in GaN, AlN and diamond (four from one experiment) r²SCAN puts the solute on the observed side of the core, as its size alone would, and in GaN it picks the dislocation that gathers more Al, but not the one that gathers more Mg. Binding energies in other hosts, and the charge levels, are unchecked. In 15 repeats, a cell with 1.8 times the atoms changed r²SCAN's binding by 0.025 eV (3%) on average, and by up to 0.08 eV (20%) for a charged dopant in GaAs. In 5, a longer line changed it by 0.016 eV (1%) on average. In 29 random cases, two searches from different seeds, one twice as wide and neither with exchanges of atoms, gave main values within 0.05 eV in 25. For a vacancy and an interstitial in SiC they differed by 0.6 and 0.7 eV (19 and 66%). In 6 cases the energy at some charge differed by over 0.1 eV, so the other charges and the levels are less sure. On 67 bindings in 14 semiconductors, r²SCAN in VASP differed by 0.024 eV (2%) on average, and at most by 0.18 eV (43%), for Cu in InP. That leaves out five in which VASP ended in another spin state, and those in which it gave no value. In 58 tests of r²SCAN, PBEsol and RPBE on small cells, these settings gave forces within 0.5% of those at 600 eV with the default cores.", "doubts": ["Some of these results are doubtful; see the notes after them."], "charge": {"at_the_core": 0, "in_the_perfect_crystal": -2}, "binding_energy_eV": {"r²SCAN": 0.48, "HSE06": 0.84}, "by_charge": {"+3": {"r²SCAN at the core": "4 Se at 2.25–2.62 Å from the defect's middle, 1.0 μB, but not stable while the clean core is neutral, so the core itself may hold these carriers", "r²SCAN in the perfect crystal": "not calculated"}, "+2": {"r²SCAN at the core": "4 Se at 2.23–2.60 Å from the defect's middle, 0.0 μB, but not stable while the clean core is neutral, so the core itself may hold these carriers", "r²SCAN in the perfect crystal": "1 Se at 2.08 Å from the defect's middle, 0.0 μB, and metastable, as freeing carriers to a band gains 0.44 eV"}, "+1": {"r²SCAN at the core": "4 Se at 2.29–2.57 Å from the defect's middle, 1.0 μB, but not stable while the clean core is neutral, so the core itself may hold these carriers", "r²SCAN in the perfect crystal": "4 Se at 2.34–2.35 Å from the defect's middle, 3.0 μB"}, "0": {"r²SCAN at the core": "4 Se at 2.39–2.52 Å from the defect's middle, 0.0 μB", "r²SCAN in the perfect crystal": "4 Se at 2.33–2.34 Å from the defect's middle, 2.0 μB", "binding_eV": {"r²SCAN": 1.73, "HSE06": 1.99}}, "−1": {"r²SCAN at the core": "4 Se at 2.20–2.48 Å from the defect's middle, 1.0 μB", "r²SCAN in the perfect crystal": "4 Se at 2.31–2.36 Å from the defect's middle, 1.0 μB"}, "−2": {"r²SCAN at the core": "4 Se at 2.25–2.51 Å from the defect's middle, 0.0 μB", "r²SCAN in the perfect crystal": "4 Se at 2.30–2.31 Å from the defect's middle, 0.0 μB"}}, "charge_levels": {"about": "Transitions between the charges that count, in eV above the perfect crystal's valence edge, so with no shallow, hydrogen-like ones. HSE06 has only the charges that r²SCAN makes stable, or nearly so, in or near its gap, at the core or in the crystal. The core's are given only within the window in which the clean core stays neutral, as judged by the clean array's bands and by opening or forming a bond to trap two carriers, with like trials of one. Here it's narrowed by a deeper trap, which separate runs found by relaxing a guest's charged form without the guest.", "r²SCAN": {"crystal's_gap": 1.88, "in_the_perfect_crystal": {"0/−1": 0.16}, "window": [0.73, 1.77], "at_the_core": {"0/−2": 1.36}, "binding_eV_with_the_Fermi_level_at_the_window's_ends": [0.9]}, "HSE06": {"crystal's_gap": 2.42, "in_the_perfect_crystal": {"+2/0": 0.29}, "window": [1.09, 2.31], "at_the_core": {"0/−2": 1.85}, "binding_eV_with_the_Fermi_level_at_the_window's_ends": [1.09]}}, "by_place": {"about": "r²SCAN's binding at each unlike place that it relaxed, with the charge −2 there and in the perfect crystal.", "columns": ["x from the core's middle (Å)", "y", "the clean site's volume (% over the crystal's)", "nearest atoms", "binding (eV)"], "rows": [[10.8, -9.3, 0.0, "4 Se at 2.30–2.31 Å from the defect's middle", 0.02, "between the dislocations"], [2.1, 3.6, 4.1, "4 Se at 2.25–2.51 Å from the defect's middle"], [2.2, 3.7, 1.6, "4 Se at 2.26–2.50 Å from the defect's middle"], [3.6, 0.5, -0.8, "4 Se at 2.17–2.42 Å from the defect's middle"], [3.3, 0.4, -0.6, "4 Se at 1.82–2.66 Å from the defect's middle"], [-0.6, 0.4, -2.2, "3 Se at 1.91–2.50 Å from the defect's middle"], [0.2, 0.4, -2.1, "3 Se at 1.89–2.49 Å from the defect's middle"]]}, "structures_in_r²SCAN": {"about": "Of the main states. Atoms are given in Å from the middle of the defect, with z along the line, and at the core y normal to {111}. The crystal's nearest neighbours are 2.45 Å apart.", "clean_core": {"period_ang": 8.01, "in_8.01_ang_of_line": {"rings_of_3_4_5_or_7_atoms": {"4": 1}, "atoms_without_their_four_usual_neighbours": {"Se bonded to 3 Zn": 2}}, "shortest_and_longest_bonds_ang": {"Zn–Se": [2.36, 2.58]}, "least_and_greatest_bond_angle_deg": [85, 134]}, "at_the_core": {"ang_from_the_core's_middle": 3.4, "side": "level with its middle", "clean_site's_Voronoi_volume_percent_over_the_crystal's": -0.8, "clean_site's_neighbours": {"Se": 4}, "nearest_atoms": "4 Se at 2.39–2.52 Å from the defect's middle", "ang_off_its_site": 0.35, "host_atoms_that_moved_over_0.3_bonds": 3, "moment_added_to_the_cell_muB": 0.0, "atoms": ["Se -1.80 -0.83 1.33", "Se -0.05 2.34 -0.58", "Se 1.42 -0.66 -1.94", "Se 1.55 -0.82 1.81", "Zn -1.17 3.20 1.33", "Zn -1.77 -3.20 0.55", "Zn 0.55 0.01 3.80", "Zn 1.62 -3.03 -1.88", "Zn 2.19 3.22 -0.46", "Zn 0.37 0.02 -3.99", "Zn -4.01 0.08 0.91", "Zn 3.76 0.02 1.83", "Zn 1.74 -3.16 2.15", "Se 0.04 2.43 3.45", "Se -0.69 -3.90 -1.59", "Se -1.79 -0.95 3.76", "Zn 3.67 0.04 -2.19", "Zn -1.14 3.29 -2.52"]}, "in_the_perfect_crystal": {"nearest_atoms": "4 Se at 2.30–2.31 Å from the defect's middle", "ang_off_its_site": 0.0, "host_atoms_that_moved_over_0.3_bonds": 0, "moment_added_to_the_cell_muB": 0.0, "charge_correction_eV": 0.31, "atoms": ["Se 1.09 -0.77 -1.88", "Se 1.09 -0.77 1.88", "Se 0.00 2.31 0.00", "Se -2.18 -0.77 0.00", "Zn 2.19 3.23 0.00", "Zn -2.32 -3.15 0.00", "Zn -1.10 3.23 1.90", "Zn -1.10 3.23 -1.90", "Zn -3.41 -0.05 1.90", "Zn -3.41 -0.05 -1.90", "Zn 3.35 -0.05 2.01", "Zn 1.16 -3.15 2.01", "Zn 3.35 -0.05 -2.01", "Zn 1.16 -3.15 -2.01", "Zn 0.07 -0.05 3.91", "Zn 0.07 -0.05 -3.91"]}}, "notes_on_the_results": {"doubts": ["Atoms over two bonds from the defect moved by up to 1.3 Å, so the core has shifted or been rebuilt, and the value holds for one defect in each 16 Å of line."]}, "run_times": ["r²SCAN relaxation of the host alone in the dipole's cell, with a search for lower electronic states, in our DFT code (576 atoms): 45 s on one H100.", "a search of a defect's sites and shapes, with the learned potential PET-MAD, 2 runs (576 atoms): 134 to 210 s each on 16 vCPUs (AMD EPYC, Intel Xeon).", "r²SCAN relaxation of the defect in the dipole's cell, with a search for lower electronic states, in our DFT code, 49 runs (575 atoms): 42 to 311 s each on one H100.", "relaxations with a learned potential, and not DFT, 21 runs (575 atoms): 2 to 13 s each on one shared H100.", "HSE06 single point of the defect in the dipole's cell, with a search for lower electronic states, in our DFT code, 5 runs (575 atoms): 100 to 133 s each on one H100.", "HSE06 single point of the host alone in the dipole's cell, with a search for lower electronic states, in our DFT code (576 atoms): 102 s on one H100.", "r²SCAN relaxation of carriers that the clean core traps, in the dipole's cell, with a search for lower electronic states, in our DFT code, 7 runs (576 atoms): 47 to 299 s each on one H100.", "HSE06 single point of carriers that the clean core traps, in the dipole's cell, with a search for lower electronic states, in our DFT code, 3 runs (576 atoms): 99 to 110 s each on one H100.", "r²SCAN relaxation of the host after the guest has left, in the dipole's cell, with a search for lower electronic states, in our DFT code (576 atoms): 54 s on one H100.", "dielectric-dependent r²SCAN hybrid single point of the defect in the dipole's cell, with a search for lower electronic states, in our DFT code (575 atoms): 135 s on one H100.", "dielectric-dependent r²SCAN hybrid single point of the host alone in the dipole's cell, with a search for lower electronic states, in our DFT code (576 atoms): 134 s on one H100.", "r²SCAN relaxation of the host alone in the perfect supercell, with a search for lower electronic states, in our DFT code (576 atoms): 46 s on one H100.", "r²SCAN relaxation of the defect in the perfect supercell, with a search for lower electronic states, in our DFT code, 13 runs (575 atoms): 43 to 446 s each on one H100.", "HSE06 single point of the defect in the perfect supercell, with a search for lower electronic states, in our DFT code, 6 runs (575 atoms): 97 to 404 s each on one H100.", "HSE06 single point of the host alone in the perfect supercell, with a search for lower electronic states, in our DFT code (576 atoms): 96 s on one H100.", "dielectric-dependent r²SCAN hybrid single point of the defect in the perfect supercell, with a search for lower electronic states, in our DFT code (575 atoms): 134 s on one H100.", "dielectric-dependent r²SCAN hybrid single point of the host alone in the perfect supercell, with a search for lower electronic states, in our DFT code (576 atoms): 143 s on one H100."]}